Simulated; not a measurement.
{"formula": "Rb2ZnGeS4", "space_group": "Fddd", "property": "electric field gradients and quadrupole couplings", "method": {"name": "r²SCAN+rVV10", "program": "dft", "known_error": "In our tests on 74 crystals, 83 quadrupole couplings of various elements lay typically 10% from the measured ones, and within 25% four times in five, though small ones can be far off."}, "notes": ["The gradients are for atoms at rest. Vzz is the tensor's principal value of largest size. A coupling is the size of eQVzz/h, for the isotope's tabulated quadrupole moment Q (Stone, IAEA, INDC(NDS)-0833, 2021).", "The remaining notes are on the crystal's structure and ground state.", "The gap in r²SCAN+rVV10 is typically 20 to 30% too narrow, by our tests."], "caution": "Some of these results are doubtful; see the notes after them.", "values": {"sites": {"Rb": {"Vzz_1e21_V_per_m2": -2.91, "asymmetry": 0.84, "isotope": "87Rb", "quadrupole_coupling_size_MHz": 9.39, "highest_NQR_line_MHz": 5.22}, "Zn": {"Vzz_1e21_V_per_m2": -1.4, "asymmetry": 0.25, "Vzz_axis": "along a", "isotope": "67Zn", "quadrupole_coupling_size_MHz": 4.14, "highest_NQR_line_MHz": 1.23}, "Ge": {"Vzz_1e21_V_per_m2": 0.37, "asymmetry": 0.48, "isotope": "73Ge", "quadrupole_coupling_size_MHz": 1.74, "highest_NQR_line_MHz": 0.284}, "S": {"Vzz_1e21_V_per_m2": 12.3, "asymmetry": 0.74, "isotope": "33S", "quadrupole_coupling_size_MHz": 20.6, "highest_NQR_line_MHz": 11.2}}}, "structure": {"origin_choice": 2, "cell": {"a": 5.882, "b": 13.15, "c": 22.743}, "sites": [["Rb", "16g", 0.125, 0.125, 0.444], ["Zn", "8a", 0.125, 0.125, 0.125], ["Ge", "8b", 0.125, 0.125, 0.625], ["S", "32h", 0.107, 0.2812, 0.9297]], "relaxed_in": "r²SCAN+rVV10", "starting_structure": "a calculated one from the Alexandria database"}, "ground_state": {"method": "r²SCAN+rVV10", "program": "dft", "energy_above_hull_meV_per_atom": 13, "magnetic_order": "none"}, "notes_on_the_results": {"notes": ["Where the asymmetry is near 1, Vzz's sign and axis say little."]}, "run_times": {"this_property": ["r²SCAN+rVV10 single point with electric field gradients (16 atoms, 120 k-points): 18 s on 16 vCPUs (Intel Xeon)."]}}